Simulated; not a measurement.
{"material": "amorphous SiO₂/largely crystalline HfO₂ with an oxide layer of 50% Ce and 50% Ti", "family": "dipole layers between amorphous silica and largely crystalline hafnia", "design": {"dopant": "Ti", "codopant": "Ce", "share": 50}, "added_cations_1e14_per_cm2": {"Ce": 3.63, "Ti": 3.63}, "method": "Learned potentials made this structure. NEP89 quenched the two films, and PET-MAD relaxed them, and then, with every mass set to 25 u, melted the middle of the stack at 5000 K, held it at 3200 K for 4.5 ps, cooled it to 1400 K in 9 ps and then to 100 K, and relaxed it. r²SCAN at 500 eV (PAW, Γ point, dipole correction) then relaxed it for up to 12 steps, towards 0.12 eV/Å. Atoms tagged 0 stayed where the potentials put them, and those tagged 2 moved as one body. The undoped stacks' and crystalline oxides' values were calculated beforehand in the DFT code, with the same PAW files. A threshold shift is the vacuum step of a blank, which is the same stack with a layer of HfO₂, less this stack's.", "check_against_measurements": "This method missed its check: for six elements, differences between mean shifts were 0.32 V off, where 0.25 was allowed and predicting no change gives 0.44. That supports a large change's direction, and not its size. The other quantities are unchecked. No measured shift was compared for Ce. Measured with Ti alone, in other stacks: about +0.25 V for 1 nm of its oxide (Maeng et al., Applied Physics Letters 96, 082905, 2010).", "limits": "There is no silicon channel, gate metal or fixed charge, and the layer was put at the interface by hand. The potentials have no explicit long-range electrostatics. PET-MAD's energies favour large dipoles more than r²SCAN's do, so it probably exaggerates differences between layers. The slab's free faces can set its gap. The melt's height is fixed by an assumed volume for each oxide, which the added thickness mostly repeats.", "note": "This is one small glass. Its step scatters from glass to glass by 0.6 to 1.2 V, depending on the layer, so only the mean of many is a prediction. A state's shares are as the DFT code divides it among the atoms, and another division would give other shares.", "zero_of_the_shifts": "The blank only adds HfO₂ to HfO₂, which should shift nothing, yet its vacuum step lies 0.26 ± 0.05 V from that of the stack with no layer, for an unknown cause. So the zero of these shifts is unsure by about that much, and those from the blank were mostly more negative than the measured ones.", "threshold_shift_of_all_cells_V": {"mean": -0.348, "standard_error": 0.055, "cells": 124, "mean_from_the_stack_with_no_layer": -0.085}, "r2SCAN": {"vacuum_step_hafnia_less_silica_eV": -1.556, "slab_gap_eV": 1.703, "highest_filled_state_shares": {"Si": 0.0, "O": 0.94, "Hf": 0.03, "Ce": 0.02, "Ti": 0.0}, "lowest_empty_state_shares": {"Si": 0.0, "O": 0.04, "Hf": 0.0, "Ce": 0.96, "Ti": 0.0}, "threshold_shift_V": -0.585, "largest_force_left_eV_per_angstrom": 0.152, "dopants": {"Ce": {"effective_coordination_number": 5.45, "oxygen_bond_angstrom": 2.246, "share_of_its_oxygens_on_Si": 0.45, "share_of_its_oxygens_on_Hf": 0.45}, "Ti": {"effective_coordination_number": 4.49, "oxygen_bond_angstrom": 1.865, "share_of_its_oxygens_on_Si": 0.44, "share_of_its_oxygens_on_Hf": 0.44}}, "Si_O_Si_bridges": 39, "oxygens_on_one_Si": 18, "O_O_bonds": 0}, "structure_from_the_learned_potentials": {"cell_angstrom": [10.5, 10.5, 29.0], "elements": "Si Si O O O Si O Si Si O O Si O O Si O O O O O O Si O O Si Si Si Si O O O Si O O O O Si O Si O O O O O Si O O O Si O O Si O Si O O Si O O O Si O Si O O O O O Si O Si O Hf O Hf O O O O O O O O O Hf Hf Hf Hf O O O O O O O Hf Hf Hf O O O O O Hf Hf O O O O Hf O Hf O O O Hf O Hf Hf O Hf O O Hf O O O O Hf Hf Hf O Hf O O O O O Hf O Hf O O O O O O Ce O Ti O O O O O O Ti Ce O Ce O O Ti Ti O O O Ce", "tags": "110100111011100001001011010000100110001000000011011111000101111100111011111111111121212121222112112221222221222212122122121212212121112121111222111111111111111111111111", "positions_angstrom": [[8.434, 2.187, 12.703], [5.76, 7.579, 9.386], [6.332, 1.3, 5.062], [6.891, 4.948, 10.908], [5.314, 8.679, 8.269], [4.929, 1.329, 5.916], [4.246, 1.885, 11.774], [7.178, 3.536, 10.147], [0.108, 1.674, 16.824], [9.841, 3.925, 6.789], [5.792, 2.712, 9.805], [6.594, 0.094, 14.141], [1.216, 6.171, 12.135], [1.359, 10.039, 5.309], [8.41, 9.022, 7.256], [3.289, 8.158, 5.489], [5.456, 6.79, 6.285], [8.036, 2.632, 11.198], [3.045, 9.826, 7.502], [9.927, 9.384, 6.827], [4.534, 6.656, 9.883], [8.284, 3.799, 7.251], [3.067, 2.403, 9.551], [2.822, 1.432, 13.994], [10.483, 0.13, 5.954], [7.901, 5.856, 11.828], [7.74, 1.018, 5.836], [6.879, 6.454, 6.98], [4.402, 2.863, 5.996], [0.426, 1.409, 6.824], [1.031, 0.982, 10.532], [3.821, 6.833, 6.268], [3.861, 0.31, 5.225], [9.038, 1.684, 16.66], [0.546, 4.436, 17.392], [8.003, 7.577, 6.651], [0.567, 2.962, 7.215], [3.082, 6.84, 7.746], [1.512, 2.475, 10.062], [7.867, 2.301, 6.823], [8.279, 9.181, 8.848], [9.19, 0.723, 5.083], [6.716, 6.516, 8.599], [3.444, 5.372, 5.642], [4.472, 10.071, 8.275], [1.948, 3.514, 6.641], [7.096, 9.073, 14.133], [4.476, 0.236, 9.758], [2.856, 9.693, 5.871], [9.482, 6.883, 14.144], [7.811, 6.618, 17.899], [3.492, 5.822, 8.938], [6.501, 8.428, 10.553], [1.28, 4.092, 15.955], [8.104, 3.951, 8.842], [0.556, 2.949, 8.833], [3.469, 4.04, 6.591], [1.038, 9.717, 13.008], [7.447, 10.14, 6.618], [5.49, 8.919, 17.176], [4.452, 1.825, 10.192], [3.031, 6.476, 14.989], [2.108, 4.985, 11.492], [1.419, 3.509, 11.326], [3.98, 4.497, 8.096], [5.157, 0.792, 7.449], [2.328, 5.41, 9.935], [9.069, 9.644, 11.219], [4.293, 1.655, 13.364], [7.414, 4.981, 6.555], [8.14, 8.597, 10.404], [8.542, 7.115, 10.975], [7.308, 6.883, 19.852], [2.164, 2.603, 20.285], [7.673, 2.291, 19.53], [9.926, 1.533, 12.676], [5.853, 2.581, 20.35], [9.592, 2.71, 20.303], [5.771, 8.081, 20.21], [6.042, 5.412, 20.032], [4.057, 3.953, 18.893], [6.41, 2.08, 17.805], [2.364, 9.541, 23.929], [5.539, 6.812, 15.392], [2.362, 2.857, 22.404], [0.912, 0.685, 19.958], [5.861, 8.106, 22.41], [6.734, 10.467, 17.586], [4.112, 6.703, 21.924], [5.601, 4.216, 16.228], [9.363, 9.538, 23.934], [7.612, 9.225, 22.117], [2.361, 1.481, 23.876], [9.238, 7.794, 20.34], [8.597, 5.103, 15.838], [4.114, 0.192, 23.501], [0.584, 7.133, 19.751], [3.949, 7.873, 16.29], [2.362, 6.732, 23.879], [0.612, 9.225, 22.114], [0.615, 6.704, 21.923], [2.79, 8.969, 17.532], [0.612, 3.975, 22.111], [5.862, 2.858, 22.404], [7.613, 0.191, 23.502], [2.36, 4.29, 23.93], [7.61, 6.705, 21.923], [2.763, 0.12, 19.874], [4.111, 1.454, 21.92], [7.613, 5.441, 23.503], [0.615, 1.453, 21.918], [9.362, 2.857, 22.404], [8.294, 3.832, 18.158], [5.864, 4.286, 23.933], [0.328, 9.502, 19.097], [4.112, 5.441, 23.505], [7.614, 1.453, 21.919], [3.956, 8.976, 19.108], [0.613, 5.441, 23.502], [9.363, 6.728, 23.877], [10.288, 8.973, 17.203], [4.113, 3.975, 22.116], [5.08, 0.262, 13.64], [9.362, 8.107, 22.408], [5.06, 2.928, 14.021], [4.115, 9.228, 22.112], [9.362, 1.477, 23.872], [8.356, 9.17, 16.861], [2.363, 8.108, 22.407], [4.12, 1.757, 19.622], [0.613, 0.192, 23.5], [4.107, 6.892, 18.268], [4.079, 5.793, 19.864], [2.482, 7.934, 20.282], [5.862, 9.535, 23.938], [0.625, 8.56, 15.415], [9.363, 4.288, 23.931], [0.04, 7.073, 17.773], [1.856, 10.39, 14.74], [5.206, 0.105, 19.124], [0.675, 3.876, 19.44], [5.863, 1.475, 23.871], [7.613, 3.975, 22.114], [5.86, 6.726, 23.879], [7.462, 0.984, 13.122], [2.889, 4.133, 16.07], [0.724, 0.227, 16.469], [7.398, 3.006, 16.073], [3.208, 9.056, 14.798], [9.392, 5.059, 14.028], [0.684, 4.927, 14.695], [8.028, 0.457, 19.062], [9.229, 4.981, 12.218], [1.935, 5.401, 19.814], [0.827, 2.56, 15.686], [0.62, 1.946, 18.356], [4.204, 3.42, 17.181], [4.672, 5.087, 14.172], [9.816, 5.386, 19.56], [7.538, 7.43, 15.342], [6.696, 0.733, 15.642], [3.45, 4.919, 12.429], [9.138, 5.402, 17.695], [0.024, 0.122, 11.766], [8.404, 3.263, 13.936], [3.69, 1.788, 17.591], [7.118, 6.043, 13.269], [1.3, 7.269, 13.906]]}, "structure_after_r2SCAN": {"cell_angstrom": [10.5, 10.5, 29.0], "elements": "Si Si O O O Si O Si Si O O Si O O Si O O O O O O Si O O Si Si Si Si O O O Si O O O O Si O Si O O O O O Si O O O Si O O Si O Si O O Si O O O Si O Si O O O O O Si O Si O Hf O Hf O O O O O O O O O Hf Hf Hf Hf O O O O O O O Hf Hf Hf O O O O O Hf Hf O O O O Hf O Hf O O O Hf O Hf Hf O Hf O O Hf O O O O Hf Hf Hf O Hf O O O O O Hf O Hf O O O O O O Ce O Ti O O O O O O Ti Ce O Ce O O Ti Ti O O O Ce", "tags": "110100111011100001001011010000100110001000000011011111000101111100111011111111111121212121222112112221222221222212122122121212212121112121111222111111111111111111111111", "positions_angstrom": [[8.445, 2.143, 12.643], [5.756, 7.579, 9.384], [6.332, 1.3, 5.062], [6.827, 4.901, 10.854], [5.314, 8.679, 8.269], [4.929, 1.329, 5.916], [4.009, 1.968, 11.669], [7.136, 3.488, 10.1], [-0.153, 1.528, 16.537], [9.841, 3.925, 6.789], [5.744, 2.685, 9.759], [6.533, -0.045, 13.918], [1.166, 6.08, 12.022], [1.359, 10.039, 5.309], [8.41, 9.022, 7.256], [3.289, 8.158, 5.489], [5.456, 6.79, 6.285], [7.943, 2.551, 11.161], [3.045, 9.826, 7.502], [9.927, 9.384, 6.827], [4.525, 6.652, 9.886], [8.284, 3.799, 7.251], [3.028, 2.337, 9.388], [3.025, 1.348, 14.101], [10.483, 0.13, 5.954], [7.878, 5.828, 11.696], [7.74, 1.018, 5.836], [6.879, 6.454, 6.98], [4.402, 2.863, 5.996], [0.426, 1.409, 6.824], [1.074, 0.887, 10.507], [3.821, 6.833, 6.268], [3.861, 0.31, 5.225], [8.774, 1.571, 16.375], [0.159, 4.292, 17.217], [8.003, 7.577, 6.651], [0.567, 2.962, 7.215], [3.082, 6.84, 7.746], [1.513, 2.388, 10.008], [7.867, 2.301, 6.823], [8.279, 9.181, 8.848], [9.19, 0.723, 5.083], [6.716, 6.516, 8.599], [3.444, 5.372, 5.642], [4.472, 10.071, 8.275], [1.948, 3.514, 6.641], [6.959, 8.92, 13.903], [4.464, 0.214, 9.764], [2.856, 9.693, 5.871], [9.409, 6.958, 14.188], [7.53, 6.532, 17.737], [3.491, 5.821, 8.922], [6.504, 8.429, 10.556], [0.962, 4.01, 15.812], [8.104, 3.951, 8.842], [0.556, 2.949, 8.833], [3.469, 4.04, 6.591], [1.057, 9.753, 13.148], [7.447, 10.14, 6.618], [5.643, 8.616, 16.722], [4.389, 1.816, 10.118], [3.031, 6.342, 14.642], [2.064, 4.914, 11.36], [1.423, 3.426, 11.263], [3.98, 4.497, 8.096], [5.157, 0.792, 7.449], [2.258, 5.397, 9.826], [9.115, 9.597, 11.244], [4.347, 1.615, 13.199], [7.414, 4.981, 6.555], [8.147, 8.603, 10.389], [8.524, 7.081, 10.861], [6.98, 6.768, 19.653], [1.835, 2.434, 20.061], [7.372, 2.132, 19.314], [9.969, 1.592, 12.55], [5.541, 2.394, 20.128], [9.312, 2.504, 20.08], [5.428, 7.962, 19.994], [5.699, 5.307, 19.806], [3.753, 3.821, 18.736], [6.194, 1.884, 17.593], [2.035, 9.366, 23.719], [5.455, 6.552, 15.229], [2.033, 2.682, 22.193], [0.574, 0.576, 19.732], [5.533, 7.931, 22.199], [6.547, 10.318, 17.373], [3.783, 6.528, 21.713], [5.307, 4.053, 16.045], [9.035, 9.362, 23.723], [7.283, 9.05, 21.906], [2.033, 1.306, 23.666], [8.915, 7.664, 20.129], [8.277, 5.05, 15.688], [3.785, 0.017, 23.29], [0.242, 6.949, 19.56], [3.909, 7.704, 16.047], [2.034, 6.556, 23.668], [0.284, 9.049, 21.903], [0.286, 6.528, 21.712], [2.918, 9.154, 17.167], [0.283, 3.799, 21.9], [5.534, 2.683, 22.193], [7.285, 0.015, 23.292], [2.031, 4.114, 23.72], [7.282, 6.53, 21.712], [2.451, 0.0, 19.662], [3.782, 1.278, 21.709], [7.284, 5.266, 23.292], [0.286, 1.278, 21.707], [9.034, 2.682, 22.193], [7.953, 3.688, 17.967], [5.535, 4.111, 23.722], [0.135, 9.339, 18.846], [3.783, 5.266, 23.294], [7.285, 1.278, 21.708], [3.612, 8.879, 18.973], [0.284, 5.265, 23.291], [9.034, 6.553, 23.666], [10.209, 8.808, 16.984], [3.784, 3.8, 21.905], [5.167, 0.222, 13.124], [9.034, 7.932, 22.197], [5.248, 2.846, 13.785], [3.787, 9.052, 21.902], [9.034, 1.302, 23.662], [8.306, 9.116, 16.61], [2.035, 7.932, 22.196], [3.821, 1.614, 19.368], [0.285, 0.017, 23.289], [3.776, 6.841, 18.052], [3.744, 5.684, 19.644], [2.148, 7.773, 20.059], [5.533, 9.36, 23.727], [1.042, 8.289, 15.527], [9.034, 4.112, 23.72], [-0.261, 6.903, 17.588], [2.11, 10.256, 14.841], [4.92, -0.068, 18.816], [0.359, 3.717, 19.23], [5.535, 1.3, 23.66], [7.284, 3.8, 21.903], [5.531, 6.551, 23.668], [7.641, 0.879, 13.206], [2.536, 4.171, 16.041], [0.472, 0.086, 16.171], [7.088, 2.838, 15.79], [3.462, 8.94, 14.533], [9.153, 5.124, 13.936], [0.44, 4.91, 14.581], [7.806, 0.297, 18.875], [9.207, 4.99, 12.118], [1.619, 5.246, 19.591], [0.618, 2.468, 15.475], [0.323, 1.779, 18.095], [3.873, 3.372, 16.987], [4.739, 5.068, 13.839], [9.497, 5.212, 19.399], [7.37, 7.448, 15.346], [6.379, 0.55, 15.436], [3.471, 4.854, 12.182], [8.799, 5.231, 17.53], [0.079, 0.097, 11.807], [8.334, 3.269, 13.815], [3.409, 1.701, 17.347], [7.132, 5.972, 13.164], [1.189, 7.202, 13.767]]}, "run_times": ["melt and quench of 2 cells with the learned potential PET-MAD, 64 runs (168 atoms): 2,435 to 5,540 s each on 4 vCPUs (AMD EPYC, Intel Xeon).", "r²SCAN relaxation, 128 runs (168 atoms): 388 to 6,854 s each on 16 vCPUs (AMD EPYC, Intel Xeon).", "HSE06 single point, 3 runs (168 atoms): 588 to 840 s each on 16 vCPUs (AMD EPYC)."]}